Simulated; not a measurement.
{"material": "amorphous SiO₂/largely crystalline HfO₂ with an oxide layer of 75% Ho and 25% Ti", "family": "dipole layers between amorphous silica and largely crystalline hafnia", "design": {"dopant": "Ti", "codopant": "Ho", "share": 75}, "added_cations_1e14_per_cm2": {"Ho": 5.44, "Ti": 1.81}, "method": "Learned potentials made this structure. NEP89 quenched the two films, and PET-MAD relaxed them, and then, with every mass set to 25 u, melted the middle of the stack at 5000 K, held it at 3200 K for 4.5 ps, cooled it to 1400 K in 9 ps and then to 100 K, and relaxed it. r²SCAN in our DFT code at 500 eV (PAW, Γ point, dipole correction) then relaxed it for up to 12 steps, towards 0.12 eV/Å. Atoms tagged 0 stayed where the potentials put them, and those tagged 2 moved as one body. The undoped stacks' and crystalline oxides' values were calculated beforehand in our DFT code, with the same PAW files. A threshold shift is the vacuum step of a blank, which is the same stack with a layer of HfO₂, less this stack's. The learned potential is poor for open 4f shells, so it melted Y in place of Ho, and only the DFT relaxation tells the two apart. There Ho is trivalent, with its 4f electrons held in the core, so their levels are left out of the gap.", "check_against_measurements": "This method missed its check: for six elements, differences between mean shifts were 0.32 V off, where 0.25 was allowed and predicting no change gives 0.44. That supports a large change's direction, and not its size. The other quantities are unchecked. No measured shift was compared for Ho. Measured with Ti alone, in other stacks: about +0.25 V for 1 nm of its oxide (Maeng et al., Applied Physics Letters 96, 082905, 2010).", "limits": "There is no silicon channel, gate metal or fixed charge, and the layer was put at the interface by hand. The potentials have no explicit long-range electrostatics. PET-MAD's energies favour large dipoles more than r²SCAN's do, so it probably exaggerates differences between layers. The slab's free faces can set its gap. The melt's height is fixed by an assumed volume for each oxide, which the added thickness mostly repeats.", "note": "This is one small glass. Its step scatters from glass to glass by 0.6 to 1.2 V, depending on the layer, so only the mean of many is a prediction. A state's shares are as our DFT code divides it among the atoms, and another division would give other shares.", "caution": "Some of these results are doubtful; see the notes after them.", "zero_of_the_shifts": "The blank only adds HfO₂ to HfO₂, which should shift nothing, yet its vacuum step lies 0.26 ± 0.05 V from that of the stack with no layer, for an unknown cause. So the zero of these shifts is unsure by about that much, and those from the blank were mostly more negative than the measured ones. This layer's mean shift is negative from the blank and positive from the stack with no layer, so the calculation doesn't show which way it moves a threshold.", "threshold_shift_of_all_cells_V": {"mean": -0.199, "standard_error": 0.074, "cells": 127, "mean_from_the_stack_with_no_layer": 0.061}, "r2SCAN": {"vacuum_step_hafnia_less_silica_eV": -1.139, "slab_gap_eV": 2.627, "highest_filled_state_shares": {"Si": 0.0, "O": 0.94, "Hf": 0.05, "Ho": 0.01, "Ti": 0.0}, "lowest_empty_state_shares": {"Si": 0.02, "O": 0.2, "Hf": 0.0, "Ho": 0.0, "Ti": 0.78}, "threshold_shift_V": -0.466, "largest_force_left_eV_per_angstrom": 0.065, "dopants": {"Ho": {"effective_coordination_number": 5.12, "oxygen_bond_angstrom": 2.245, "share_of_its_oxygens_on_Si": 0.4, "share_of_its_oxygens_on_Hf": 0.48}, "Ti": {"effective_coordination_number": 3.77, "oxygen_bond_angstrom": 1.816, "share_of_its_oxygens_on_Si": 0.62, "share_of_its_oxygens_on_Hf": 0.25}}, "Si_O_Si_bridges": 40, "oxygens_on_one_Si": 16, "O_O_bonds": 0}, "structure_from_the_learned_potentials": {"cell_angstrom": [10.5, 10.5, 29.0], "elements": "Si Si O O Si O O Si O Si Si Si O O O O Si Si O O O O Si O O O O O Si O Si O O O O O Si O Si O Si O O O O O O O O O Si O Si Si Si Si O Si O O O O O Si Si O O O O O O Si O Hf O Hf O O O O O O O O O Hf O Hf Hf O O O O O O Hf Hf O Hf Hf O O O O O O Hf Hf O Hf Hf Hf O O Hf O Hf O O Hf O Hf O O Hf Hf O Hf O O O O O O Hf O O O O Hf O Hf O O O O O O Ho Ho O Ti O Ho O O Ho O Ti Ho O Ho O O O", "tags": "011000010001101000101101010110100101011010111000000101110001111011010101222121111121211212211212111121122221112122212222222212112221112211221111111111111111111111111", "positions_angstrom": [[4.136, 7.156, 6.258], [8.489, 10.064, 14.645], [5.383, 10.412, 10.806], [8.192, 3.64, 8.577], [0.783, 10.255, 5.91], [3.46, 0.611, 8.942], [5.888, 6.121, 8.477], [4.561, 6.323, 11.647], [10.328, 5.417, 7.855], [1.398, 2.364, 6.404], [1.23, 7.497, 5.83], [7.271, 8.743, 16.82], [7.651, 7.737, 11.098], [1.045, 3.868, 5.98], [2.555, 3.973, 10.456], [9.166, 0.664, 8.776], [3.33, 0.616, 7.335], [4.938, 7.411, 8.874], [5.461, 6.798, 12.894], [4.761, 0.127, 6.796], [3.021, 0.564, 11.545], [6.133, 7.626, 16.371], [5.347, 4.935, 7.455], [1.04, 9.593, 12.125], [4.253, 4.158, 8.364], [8.944, 3.016, 13.149], [7.31, 9.97, 7.011], [9.047, 5.402, 10.548], [9.0, 7.025, 10.741], [4.71, 5.647, 6.139], [8.684, 3.905, 10.068], [0.608, 2.029, 7.785], [0.932, 1.259, 5.275], [0.832, 0.843, 10.167], [3.703, 7.352, 7.817], [4.928, 4.908, 10.938], [5.804, 9.42, 7.08], [4.632, 2.389, 10.357], [7.839, 2.286, 12.215], [8.168, 1.87, 6.63], [10.376, 1.672, 9.192], [9.794, 10.191, 6.507], [7.616, 8.102, 18.325], [6.937, 5.549, 19.306], [1.243, 6.334, 9.838], [0.265, 6.257, 5.386], [1.03, 7.616, 7.459], [5.348, 8.243, 6.012], [2.071, 10.156, 6.929], [5.714, 8.797, 8.583], [7.937, 3.423, 7.003], [10.055, 3.004, 10.089], [8.584, 0.428, 7.254], [1.402, 0.606, 11.624], [4.13, 3.855, 9.982], [0.057, 8.53, 12.906], [6.418, 3.913, 6.826], [10.377, 4.962, 6.293], [2.784, 7.264, 5.402], [4.514, 7.403, 10.428], [0.837, 4.709, 12.852], [7.53, 3.334, 11.014], [8.447, 8.819, 15.717], [0.256, 6.779, 8.624], [4.176, 0.832, 10.39], [8.346, 0.879, 11.647], [2.973, 2.084, 6.706], [9.555, 7.602, 9.305], [0.846, 8.879, 5.059], [2.98, 6.164, 12.186], [8.918, 4.305, 6.048], [5.928, 1.198, 14.267], [3.557, 0.228, 23.877], [10.176, 7.226, 22.413], [6.043, 1.977, 22.113], [0.763, 4.246, 17.119], [6.04, 5.476, 22.12], [9.805, 7.167, 20.092], [1.94, 3.786, 15.233], [4.38, 5.542, 18.269], [4.748, 7.243, 20.29], [9.944, 3.594, 15.65], [0.791, 8.974, 22.121], [7.556, 0.06, 19.753], [0.789, 5.477, 22.126], [1.032, 7.407, 18.176], [10.047, 0.199, 20.275], [2.264, 1.977, 23.505], [5.918, 0.502, 18.672], [8.805, 3.725, 23.882], [8.766, 1.982, 21.918], [10.199, 8.987, 18.162], [6.804, 10.266, 17.023], [3.519, 1.984, 21.921], [4.602, 2.106, 18.109], [10.176, 3.726, 22.41], [3.168, 2.188, 19.782], [9.421, 4.787, 17.885], [0.247, 3.077, 13.911], [8.871, 1.813, 19.752], [6.041, 8.975, 22.118], [6.626, 4.269, 16.788], [4.666, 3.74, 20.258], [3.517, 8.974, 21.924], [3.554, 3.726, 23.88], [8.763, 5.475, 21.925], [2.262, 5.475, 23.51], [3.333, 9.122, 19.699], [2.249, 0.377, 19.519], [8.957, 9.058, 19.729], [2.262, 8.975, 23.508], [5.692, 7.087, 18.574], [8.805, 0.229, 23.872], [8.804, 7.226, 23.883], [7.512, 8.975, 23.506], [2.198, 7.4, 19.926], [10.18, 0.227, 22.405], [6.364, 3.725, 23.931], [3.514, 5.475, 21.923], [7.513, 1.977, 23.502], [3.554, 7.225, 23.878], [4.929, 0.227, 22.407], [6.366, 0.228, 23.931], [1.114, 3.725, 23.937], [3.014, 5.42, 19.914], [7.511, 5.475, 23.508], [4.335, 0.905, 14.233], [5.806, 3.942, 18.448], [1.116, 0.227, 23.931], [1.114, 7.228, 23.941], [6.363, 7.227, 23.934], [1.353, 5.423, 18.739], [4.679, 0.362, 20.285], [9.714, 1.76, 17.972], [4.926, 3.726, 22.406], [8.766, 8.972, 21.923], [2.118, 3.692, 20.36], [2.019, 2.687, 17.794], [0.792, 1.978, 22.118], [4.926, 7.224, 22.407], [3.854, 8.338, 14.578], [8.92, 5.373, 19.654], [1.073, 6.241, 16.441], [9.631, 3.637, 20.308], [2.33, 8.838, 17.844], [4.097, 5.744, 15.147], [6.136, 1.977, 15.633], [6.413, 2.073, 12.99], [7.093, 9.69, 11.734], [0.979, 0.38, 17.708], [2.113, 0.649, 15.842], [5.08, 7.097, 14.746], [9.13, 0.914, 15.147], [2.048, 6.06, 14.508], [1.025, 8.084, 14.098], [6.892, 10.278, 14.075], [2.631, 10.013, 14.122], [4.994, 9.071, 18.503], [1.627, 5.28, 11.258], [3.489, 2.322, 16.025], [1.1, 1.499, 12.937], [8.139, 2.673, 16.458], [7.15, 2.385, 18.763], [10.14, 7.312, 11.918], [9.178, 9.304, 13.343]]}, "structure_after_r2SCAN": {"cell_angstrom": [10.5, 10.5, 29.0], "elements": "Si Si O O Si O O Si O Si Si Si O O O O Si Si O O O O Si O O O O O Si O Si O O O O O Si O Si O Si O O O O O O O O O Si O Si Si Si Si O Si O O O O O Si Si O O O O O O Si O Hf O Hf O O O O O O O O O Hf O Hf Hf O O O O O O Hf Hf O Hf Hf O O O O O O Hf Hf O Hf Hf Hf O O Hf O Hf O O Hf O Hf O O Hf Hf O Hf O O O O O O Hf O O O O Hf O Hf O O O O O O Ho Ho O Ti O Ho O O Ho O Ti Ho O Ho O O O", "tags": "011000010001101000101101010110100101011010111000000101110001111011010101222121111121211212211212111121122221112122212222222212112221112211221111111111111111111111111", "positions_angstrom": [[4.136, 7.156, 6.258], [8.302, 9.652, 14.626], [5.379, 10.395, 10.767], [8.192, 3.64, 8.577], [0.783, 10.255, 5.91], [3.46, 0.611, 8.942], [5.888, 6.121, 8.477], [4.528, 6.293, 11.608], [10.328, 5.417, 7.855], [1.398, 2.364, 6.404], [1.23, 7.497, 5.83], [7.129, 8.256, 16.737], [7.572, 7.606, 11.031], [1.045, 3.868, 5.98], [2.509, 4.006, 10.431], [9.166, 0.664, 8.776], [3.33, 0.616, 7.335], [4.938, 7.411, 8.874], [5.438, 6.761, 12.849], [4.761, 0.127, 6.796], [2.999, 0.439, 11.525], [5.97, 7.15, 16.333], [5.347, 4.935, 7.455], [1.002, 9.525, 12.226], [4.253, 4.158, 8.364], [8.871, 2.787, 13.172], [7.31, 9.97, 7.011], [9.015, 5.29, 10.576], [8.934, 6.917, 10.688], [4.71, 5.647, 6.139], [8.656, 3.794, 10.09], [0.608, 2.029, 7.785], [0.932, 1.259, 5.275], [0.824, 0.734, 10.165], [3.703, 7.352, 7.817], [4.914, 4.886, 10.911], [5.804, 9.42, 7.08], [4.548, 2.376, 10.403], [7.791, 2.07, 12.206], [8.168, 1.87, 6.63], [10.403, 1.62, 9.198], [9.794, 10.191, 6.507], [7.499, 7.643, 18.235], [6.797, 5.106, 19.202], [1.262, 6.372, 9.822], [0.265, 6.257, 5.386], [1.03, 7.616, 7.459], [5.348, 8.243, 6.012], [2.071, 10.156, 6.929], [5.714, 8.797, 8.583], [7.937, 3.423, 7.003], [10.049, 2.93, 10.109], [8.584, 0.428, 7.254], [1.391, 0.513, 11.634], [4.083, 3.84, 9.974], [-0.009, 8.381, 12.875], [6.418, 3.913, 6.826], [10.377, 4.962, 6.293], [2.784, 7.264, 5.402], [4.495, 7.404, 10.421], [0.795, 4.73, 12.86], [7.514, 3.161, 11.02], [8.236, 8.299, 15.562], [0.256, 6.779, 8.624], [4.148, 0.801, 10.4], [8.322, 0.686, 11.605], [2.973, 2.084, 6.706], [9.485, 7.52, 9.264], [0.846, 8.879, 5.059], [2.951, 6.149, 12.14], [8.918, 4.305, 6.048], [5.834, 0.845, 14.214], [3.402, -0.177, 23.763], [10.022, 6.82, 22.299], [5.888, 1.571, 21.999], [0.709, 3.907, 17.011], [5.886, 5.07, 22.006], [9.688, 6.775, 19.984], [1.883, 3.526, 15.171], [4.265, 5.125, 18.114], [4.593, 6.781, 20.187], [9.889, 3.194, 15.6], [0.637, 8.569, 22.007], [7.406, -0.363, 19.603], [0.634, 5.071, 22.012], [0.883, 7.029, 18.109], [9.891, -0.196, 20.168], [2.109, 1.571, 23.391], [5.776, 0.084, 18.523], [8.651, 3.319, 23.768], [8.611, 1.576, 21.803], [10.052, 8.631, 18.051], [6.64, 9.769, 16.904], [3.364, 1.578, 21.807], [4.456, 1.701, 17.957], [10.022, 3.32, 22.296], [3.043, 1.793, 19.664], [9.379, 4.534, 17.781], [0.217, 3.029, 13.814], [8.712, 1.41, 19.645], [5.887, 8.57, 22.004], [6.584, 3.884, 16.683], [4.544, 3.341, 20.124], [3.363, 8.568, 21.81], [3.4, 3.32, 23.765], [8.609, 5.07, 21.811], [2.108, 5.069, 23.396], [3.185, 8.734, 19.583], [2.096, -0.008, 19.41], [8.822, 8.663, 19.622], [2.108, 8.569, 23.394], [5.56, 6.636, 18.493], [8.651, -0.177, 23.758], [8.649, 6.82, 23.769], [7.357, 8.569, 23.392], [2.066, 7.018, 19.828], [10.025, -0.179, 22.29], [6.209, 3.319, 23.817], [3.359, 5.07, 21.809], [7.359, 1.571, 23.388], [3.399, 6.82, 23.764], [4.775, -0.179, 22.293], [6.212, -0.178, 23.817], [0.959, 3.319, 23.823], [2.927, 5.024, 19.8], [7.357, 5.069, 23.394], [4.254, 0.485, 14.161], [5.686, 3.51, 18.284], [0.962, -0.179, 23.817], [0.959, 6.822, 23.827], [6.209, 6.821, 23.82], [1.311, 5.04, 18.61], [4.544, -0.024, 20.149], [9.601, 1.4, 17.898], [4.771, 3.32, 22.292], [8.611, 8.566, 21.809], [2.003, 3.297, 20.239], [1.896, 2.279, 17.659], [0.637, 1.572, 22.004], [4.772, 6.818, 22.293], [3.557, 7.721, 14.694], [8.772, 4.99, 19.542], [1.007, 5.931, 16.348], [9.454, 3.243, 20.181], [2.168, 8.468, 17.753], [4.151, 5.207, 14.873], [6.043, 1.559, 15.61], [6.369, 1.768, 12.98], [7.024, 9.547, 11.676], [0.837, 0.009, 17.618], [2.014, 0.239, 15.76], [5.006, 6.664, 14.694], [8.892, 0.458, 15.255], [2.066, 5.892, 14.502], [0.933, 7.854, 14.051], [6.751, 9.91, 13.978], [2.591, 9.555, 14.132], [4.855, 8.635, 18.424], [1.572, 5.3, 11.247], [3.331, 1.931, 15.927], [1.06, 1.503, 12.854], [8.073, 2.272, 16.374], [7.012, 1.954, 18.623], [10.12, 7.23, 11.807], [9.079, 9.073, 13.292]]}, "notes_on_the_results": {"known_limit": "Where our DFT code holds a lanthanide's 4f shell in the core, it uses pslibrary's PAW files with an added f projector. That projector was set by agreement with VASP, so a repeat in VASP isn't wholly independent. "}, "run_times": ["melt and quench of 2 cells with the learned potential PET-MAD, 64 runs (165 atoms): 2,099 to 6,058 s each on 4 vCPUs (AMD EPYC, Intel Xeon).", "r²SCAN relaxation in our DFT code, 128 runs (165 atoms): 140 to 911 s each on 16 vCPUs (AMD EPYC, Intel Xeon).", "HSE06 single point in our DFT code, 4 runs (165 atoms): 481 to 736 s each on 16 vCPUs (AMD EPYC)."]}